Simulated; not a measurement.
{"formula": "GaUCl6", "space_group": "C2/m", "property": "one free layer's structure and bands, and the energy to peel it off the crystal", "method": {"name": "r²SCAN+rVV10, with HSE06 for the gap that is marked so", "program": "dft", "known_error": "Layers with moments or a Hubbard U are all but untested against measurement, and in our tests of r²SCAN+rVV10 on others its exfoliation energies lay within the wide scatter of measurements for three crystals and 35% under the one measurement for a fourth, the gaps of 11 monolayers were on average a fifth narrower than tunnelling spectra give on a substrate (which itself narrows them), and the ionisation energies of three dichalcogenides were within 0.15 eV of the usual values on a substrate, so that with the narrow gaps their affinities came out 0.4 to 0.6 eV too large, while wide-gap BN's ionisation energy was 1.5 eV too small. Those tests were all without HSE06."}, "notes": ["The gap is called direct or indirect in the zone of the layer's magnetic cell.", "Here k is in the reciprocal vectors of the layer's cell.", "The f electrons may fill other orbitals in each run in HSE06 or with spin–orbit coupling, which isn't checked, so those gaps are less sure.", "The layer's other figures leave out spin–orbit coupling.", "The free layer keeps the order of spins that it has within the crystal, and no other was tried.", "The shortest contact between the crystal's layers is Cl–Cl.", "The layer was relaxed with about 14 Å of vacuum between its images, keeping its symmetry, and wasn't tested for distortions or unstable vibrations. Its cell is converged to about 0.3% by its stress, with any steps made between relaxations in fixed cells.", "The space group and the ground state are the bulk crystal's, as are the sizes of the errors in the later notes, though their warnings about the method hold for the layer too.", "The remaining notes are on the crystal's structure and ground state.", "A partly filled 5f shell has several states in r²SCAN, and a calculation can end in one that is up to 0.1 eV per atom above the lowest, with another gap and another ranking of the magnetic orders. In our tests against measurement, r²SCAN bound uranium's fluorides and chlorides too strongly, by 0.06 to 0.24 eV per atom, and most at its highest valences.", "The ground state's moments on uranium are the spins alone, without the orbital moments that spin–orbit coupling brings. The real moments on uranium, and their order, may be quite different, or they may vanish.", "r²SCAN puts the filled 5f levels of uranium too high and the empty ones too low, so the real gap may be much wider than r²SCAN's, as it was by 1.5 to 2 eV in our tests of three dioxides.", "With spin–orbit coupling a gap in r²SCAN+rVV10 is usually too narrow, so it needn't be nearer the real one than the gap without.", "r²SCAN+rVV10 can choose the wrong magnetic order, or give one to a crystal that really has none."], "caution": "Some of these results are doubtful; see the notes after them.", "values": {"exfoliation_energy_meV_per_Å2": 11.1, "exfoliation_energy_meV_per_atom": 62, "layer_band_gap_eV": 1.54, "layer_gap_is_direct": null, "layer_least_direct_gap_eV": 1.54, "layer_least_direct_gap_at": "k = (0.5, −0.5)", "layer_band_gap_hse06_eV": 2.26, "layer_band_gap_with_spin_orbit_eV": 1.35, "layer_ionisation_energy_eV": 7.05, "layer_electron_affinity_eV": 5.51, "layer_magnetic_order": "antiferromagnetic", "layer_thickness_between_outermost_nuclei_Å": 3.49, "layer_strain_when_freed_percent": {"least": -1.6, "greatest": 2.5}, "layer_spacing_in_the_crystal_Å": 5.32, "shortest_contact_between_layers_Å": 3.6}, "structure": {"free_layer": {"layer_group_in_its_standard_setting": "cmmm", "cell": {"a": 6.827, "b": 13.623, "gamma": 103.99}, "columns": ["element", "x", "y", "height_Å", "moment_within_its_sphere_μB"], "atoms": [["Ga", 0.0, 0.0, 0.0, 0.0], ["Ga", 0.5, 0.5, 0.0, 0.0], ["U", 0.25, 0.75, 0.0, 1.12], ["U", 0.75, 0.25, 0.0, -1.12], ["Cl", 0.1396, 0.8607, -1.743, -0.04], ["Cl", 0.3604, 0.6393, -1.743, -0.04], ["Cl", 0.6396, 0.3607, -1.743, 0.04], ["Cl", 0.8604, 0.1394, -1.743, 0.04], ["Cl", 0.1008, 0.3663, 0.0, 0.03], ["Cl", 0.3992, 0.1337, 0.0, 0.03], ["Cl", 0.6008, 0.8663, 0.0, -0.03], ["Cl", 0.8992, 0.6337, 0.0, -0.03], ["Cl", 0.1396, 0.8607, 1.743, -0.04], ["Cl", 0.3604, 0.6393, 1.743, -0.04], ["Cl", 0.6396, 0.3607, 1.743, 0.04], ["Cl", 0.8604, 0.1394, 1.743, 0.04]], "relaxed_in": "r²SCAN+rVV10"}, "bulk_crystal": {"cell": {"a": 6.938, "b": 10.63, "c": 6.663, "beta": 104.55}, "sites": [["Ga", "2a", 0, 0, 0], ["U", "2d", 0, 0.5, 0.5], ["Cl", "4i", 0.2397, 0, 0.7054], ["Cl", "8j", 0.1996, 0.336, 0.7419]], "relaxed_in": "r²SCAN+rVV10", "starting_structure": "a calculated one from the Alexandria database"}}, "ground_state": {"method": "r²SCAN+rVV10", "program": "dft", "energy_above_hull_meV_per_atom": 160, "magnetic_order": "antiferromagnetic"}, "notes_on_the_results": {"notes": ["The layer's gap comes out indirect, with its valence top at Γ and its conduction bottom at k = (0.5, −0.5), but by under 0.1 eV, too little for the method to settle.", "In HSE06, by the DFT code, at the same positions and without spin–orbit coupling, the layer's gap is 2.26 eV. The crystal's gap in HSE06 is 2.26 eV.", "In the DFT code's r²SCAN+rVV10, the layer's gap is 1.35 eV with spin–orbit coupling and 1.54 eV without. The run with the coupling was started with the spins along the layer's normal.", "The cell given is the layer's magnetic one, with 2 times the area of its chemical cell.", "The layer keeps about the crystal's gap, which suggests that its f electrons fill the same orbitals. If they don't, the exfoliation energy may be far off."]}, "run_times": {"this_property": ["r²SCAN+rVV10 single point, 8 runs (16 atoms, spin-polarised): from 13 s to 33 s (both of those: 8 k-points, cell with vacuum) on 16 vCPUs (Intel Xeon), summing to 2.8 min.", "r²SCAN+rVV10 relaxation in a fixed cell, 11 runs (16 atoms, 8 k-points, spin-polarised, cell with vacuum): from 19 s (4 steps) to 49 s (3 steps) on 16 vCPUs (Intel Xeon), summing to 5.9 min.", "r²SCAN+rVV10 single point with band energies, 5 runs (16 atoms, spin-polarised, cell with vacuum): from 31 s (6 k-points, bands at 12 k-points) to 2.0 min (8 k-points, bands at 38 k-points) on 16 vCPUs (Intel Xeon), summing to 5.7 min.", "HSE06 single point with band energies, 2 runs (16 atoms, 3 k-points, bands at 6 k-points, spin-polarised, cell with vacuum): 19 to 22 min each on 32 vCPUs (Intel Xeon).", "HSE06 single point with band energies, 2 runs (16 atoms, 18 k-points, bands at 5 k-points, spin-polarised): 10 to 35 min each on 16 vCPUs (Intel Xeon).", "PBEsol+U single point, 4 runs (16 atoms, spin-polarised): from 10 s (9 k-points) to 35 s (3 k-points, cell with vacuum) on 4 vCPUs (Intel Xeon), summing to 89 s.", "PBEsol+U search for the lowest filling of the orbitals, 2 runs (16 atoms, spin-polarised, light settings): 50 s (9 k-points) and 1.7 min (3 k-points, cell with vacuum) on 4 vCPUs (Intel Xeon).", "r²SCAN+rVV10+SOC single point with band energies, 2 runs (16 atoms, 6 k-points, cell with vacuum): 92 s (bands at 12 k-points) and 2.4 min (with a search for the band edges over many further k-points) on 16 vCPUs (Intel Xeon).", "Together these used 39 vCPU-hours."]}}